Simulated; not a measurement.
{"formula": "Sc2MnFeSi2C", "space_group": "Cm", "property": "magnetic moments under pressure", "method": {"name": "r²SCAN, from cells of slightly less and more volume with the shape and atoms relaxed, at 0 K", "program": "dft", "known_error": "In our tests of r²SCAN on three strongly magnetic metals, the net moment's fall with pressure was within 12% of the measured one in two of them, but three times too small in YFe₂, and in 29 crystals whose d ln m/d ln V was 1 or more, another meta-GGA found no magnetic order in half, and typically differed by a factor of two in the rest."}, "notes": ["The remaining notes are on the crystal's structure and ground state.", "r²SCAN puts the magnetic metals Cr, Fe and Co too low in energy beside many of their compounds, so one that has been made can seem unstable, most of all where that element is among its competing phases.", "r²SCAN can give a metal moments that are too large, or that the real one lacks, and can choose the wrong order."], "values": {"log_moment_slope_with_log_volume": 2.59, "hydrostatic_bulk_modulus_GPa": 123}, "structure": {"cell": {"a": 10.338, "b": 3.587, "c": 6.615, "beta": 126.44}, "sites": [["Sc", "2a", 0, 0, 0], ["Sc", "2a", 0.1321, 0, 0.5691], ["Mn", "2a", 0.3628, 0, 0.1994], ["Fe", "2a", 0.7689, 0, 0.3704], ["Si", "2a", 0.4231, 0, 0.6117], ["Si", "2a", 0.7051, 0, 0.9545], ["C", "2a", 0.5659, 0, 0.2854]], "relaxed_in": "r²SCAN", "starting_structure": "a calculated one from the Open Quantum Materials Database"}, "ground_state": {"method": "r²SCAN", "program": "dft", "energy_above_hull_meV_per_atom": 5, "magnetic_order": "antiferromagnetic"}, "notes_on_the_results": {"notes": ["With 2% less and more volume (steps of 0.02 in ln V), and the shape and atoms relaxed, in the same magnetic order, the pressure changes by +2.58 and −2.34 GPa, which is a bulk modulus of 123 GPa. Each 1% of volume changes a by 0.40%, b by 0.26% and c by 0.39%, and the angles too.", "The integral of the spin density's size, which is 0.69 μB per atom, changes by −5.24% when squeezed and by +5.13% when stretched, so d ln m/d ln V is 2.59."]}, "run_times": {"this_property": ["r²SCAN relaxation in a fixed cell, 7 runs (14 atoms, 420 k-points, spin-polarised): from 42 s (2 steps) to 65 s (5 steps) on 16 vCPUs (AMD EPYC), summing to 6.2 min."]}}